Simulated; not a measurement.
{"formula": "V13Fe3", "space_group": "Amm2", "property": "relaxed structure and formation energy", "method": {"name": "r²SCAN", "program": "dft", "known_error": "On magnetic metals in our tests, it missed measured formation enthalpies by 0.08 eV per atom and volumes by 2% on average. Its competing phases and elements may have used any of our builds. Put on one zero, their energies agreed within 0.13 meV per atom in nine of ten, but about one magnetic run in fifty ended in another state."}, "notes": ["A learned potential took the relaxation's first steps, and DFT finished it. No distortion of lower symmetry was looked for, except any that an order of spins or orbitals brings, so the crystal may be unstable against one.", "The hull is built from a list of measured and predicted phases of these elements, in the same method. Most of those were relaxed by a learned potential and then loosely by DFT, which in a few left the potential's cell as it was.", "In our tests the cohesive energies of 22 transition metals missed by 0.4 eV per atom on average, and a compound carries its elements' errors in proportion.", "The states at the Fermi level are averaged over about 0.1 eV.", "A label such as V1 counts that element's sites, in the structure's order.", "The formation energy is relative to bcc V and ferromagnetic bcc Fe.", "r²SCAN puts the magnetic metals Cr, Fe and Co too low in energy beside many of their compounds, so one that has been made can seem unstable, most of all where that element is among its competing phases. In our tests, the formation energies of CoSb, Co₂P, Zr₂Co, HfCo₂, FeGe, FeSi and Cr₃Si lay about 0.1 to 0.2 eV per atom above measured ones, but those of Pt's alloys with Cr or Fe (CrPt₃, FePt, FePt₃ and Fe₃Pt) lay about as far below.", "r²SCAN can give a metal moments that are too large, or that the real one lacks, and can choose the wrong order."], "structure": {"cell": {"a": 8.379, "b": 5.893, "c": 8.224}, "sites": [["V", "2a", 0, 0, 0.0014], ["V", "2a", 0, 0, 0.4932], ["V", "2b", 0.5, 0, 0], ["V", "4c", 0.2497, 0, 0.2458], ["V", "4d", 0, 0.2475, 0.7464], ["V", "4e", 0.5, 0.247, 0.7471], ["V", "8f", 0.254, 0.2488, 0.4975], ["Fe", "2b", 0.5, 0, 0.4969], ["Fe", "4c", 0.2521, 0, 0.7473]], "relaxed_in": "r²SCAN", "before_relaxation": {"source": "a guess, made by putting other elements into another crystal's structure, and relaxing or resizing it with learned potentials", "space_group": "Amm2", "cell": {"a": 8.321, "b": 5.856, "c": 8.214}, "sites": [["V", "2a", 0, 0, 0], ["V", "2a", 0, 0, 0.4941], ["V", "2b", 0.5, 0, 0.001], ["V", "4c", 0.2507, 0, 0.2453], ["V", "4d", 0, 0.2471, 0.7466], ["V", "4e", 0.5, 0.247, 0.7468], ["V", "8f", 0.2541, 0.2486, 0.4975], ["Fe", "2b", 0.5, 0, 0.498], ["Fe", "4c", 0.2528, 0, 0.7471]]}}, "values": {"formation_energy_eV_per_atom": -0.047, "energy_above_hull_meV_per_atom": 19, "cohesive_energy_eV_per_atom": 4.72, "band_gap_eV": 0.0, "states_at_fermi_level_per_eV_per_atom": 0.93, "unenhanced_sommerfeld_coefficient_mJ_per_K2_per_mol_of_atoms": 2.18, "density_g_per_cm3": 6.79, "volume_Å3_per_atom": 12.69, "magnetic_order": "ferrimagnetic", "kind_of_order_is_decided_in_this_method": true, "net_moment_μB_per_formula_unit": 1.06, "dimensions_of_bonding": 3, "is_polar": true, "nearest_neighbours_Å": {"V–V": 2.5, "V–Fe": 2.52}, "neighbours": {"V1": "12 V at 2.50 to 2.95 Å and 2 Fe at 2.97 Å", "V2": "12 V (8 at 2.52 to 2.58 and 4 at 2.92 to 2.95 Å) and 2 Fe at 2.97 Å", "V3": "10 V (2 at 2.52, 6 at 2.54 and 2 at 2.91 Å) and 4 Fe (2 at 2.94 and 2 at 2.95 Å)", "V4": "11 V (8 at 2.52 to 2.57 and 3 at 2.90 to 2.92 Å) and 3 Fe (1 at 2.94 and 2 at 2.95 Å)", "V5": "12 V (6 at 2.50 to 2.57 and 6 at 2.92 to 2.98 Å) and 2 Fe at 2.57 Å", "V6": "4 Fe (1 at 2.52 and 3 at 2.54 Å) and 10 V (4 at 2.52 to 2.57 and 6 at 2.91 to 2.98 Å)", "V7": "11 V (5 at 2.52 to 2.59 and 6 at 2.91 to 2.97 Å) and 3 Fe (1 at 2.52 and 2 at 2.53 Å)", "Fe1": "12 V (8 at 2.52 to 2.54 and 4 at 2.94 to 2.95 Å) and 2 Fe at 2.92 Å", "Fe2": "13 V (8 at 2.52 to 2.57 and 5 at 2.94 to 2.97 Å) and 1 Fe at 2.92 Å"}, "lowest_mixture_of_other_formulas": [{"formula": "V3Fe", "space_group": "P4/mmm", "share_of_atoms": 0.679, "formation_energy_eV_per_atom": -0.085, "structure_is_by_analogy": true}, {"formula": "V17Fe", "space_group": "Cmmm", "share_of_atoms": 0.321, "formation_energy_eV_per_atom": -0.027, "structure_is_from": "our own calculations"}], "energy_above_that_mixture_meV_per_atom": 19}, "notes_on_the_results": {"notes": ["Another structure of this formula, one from Alexandria in space group Amm2 too, lies 4 meV per atom above the crystal, which counts as a tie, and has nearly the same volume.", "The relaxed crystal is itself among the listed phases, one built by analogy with a form of V₁₃Ga₃."]}, "run_times": {"relaxation_and_ground_state": ["The learned potential PET-OMat, first guess at the structure, which DFT may not use (16 atoms): 10 s on 4 vCPUs (AMD EPYC).", "r²SCAN single point (16 atoms, 48 k-points, spin-polarised): 93 s on 4 vCPUs (AMD EPYC).", "r²SCAN single point (16 atoms, 144 k-points, spin-polarised, light settings): 92 s on 16 vCPUs (AMD EPYC).", "r²SCAN relaxation, 5 runs (16 atoms, spin-polarised): from 60 s (420 k-points, 5 steps) to 1.7 min (180 k-points, 11 steps) on 16 vCPUs (AMD EPYC), summing to 6.5 min.", "r²SCAN single point, 16 runs (16 atoms, 144 k-points, light settings): from 17 s to 2.3 min (spin-polarised) on 4 vCPUs, summing to 17 min.", "r²SCAN single point, 8 runs (16 atoms, spin-polarised): from 23 s (144 k-points, light settings) to 83 s (420 k-points) on 16 vCPUs, summing to 5.9 min.", "r²SCAN single point with band energies (16 atoms, 420 k-points, bands at 202 k-points, spin-polarised): 2.0 min on 16 vCPUs (AMD EPYC).", "Together these used 5.5 vCPU-hours."]}}